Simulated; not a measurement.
{"formula": "TiTa4W", "space_group": "C2/m", "property": "relaxed structure and formation energy", "method": {"name": "r²SCAN", "program": "dft", "known_error": "On alloys and other crystals with few anions or none in our tests, it missed measured formation enthalpies by 0.05 eV per atom and volumes by 1.5% on average. Its competing phases and elements may have used any of our builds. Put on one zero, their energies agreed within 0.13 meV per atom in nine of ten, but about one magnetic run in fifty ended in another state."}, "notes": ["A learned potential took the relaxation's first steps, and DFT finished it. No distortion of lower symmetry was looked for, except any that an order of spins or orbitals brings, so the crystal may be unstable against one.", "The values with spin–orbit coupling rest on a further run, with no atom moved. All the others leave it out.", "The hull is built from a list of measured and predicted phases of these elements, in the same method. Most of those were relaxed by a learned potential and then loosely by DFT, which in a few left the potential's cell as it was.", "In our tests the cohesive energies of 22 transition metals missed by 0.4 eV per atom on average, and a compound carries its elements' errors in proportion.", "The states at the Fermi level are averaged over about 0.1 eV.", "A label such as Ta1 counts that element's sites, in the structure's order.", "The formation energy is relative to ω-Ti (lower in r²SCAN than its usual form), bcc Ta and bcc W.", "Our list of phases has no other structure of this formula, so none was compared."], "values": {"formation_energy_eV_per_atom": -0.002, "energy_above_hull_meV_per_atom": 42, "cohesive_energy_eV_per_atom": 7.41, "band_gap_eV": 0.0, "states_at_fermi_level_per_eV_per_atom": 1.13, "unenhanced_sommerfeld_coefficient_mJ_per_K2_per_mol_of_atoms": 2.67, "density_g_per_cm3": 15.15, "volume_Å3_per_atom": 17.46, "magnetic_order": "none", "formation_energy_with_spin_orbit_eV_per_atom": 0.0, "band_gap_with_spin_orbit_eV": 0.0, "states_at_fermi_level_with_spin_orbit_per_eV_per_atom": 1.18, "dimensions_of_bonding": 3, "is_polar": false, "nearest_neighbours_Å": {"Ta–W": 2.73, "Ti–W": 2.83}, "neighbours": {"Ti": "2 W at 2.83 Å and 12 Ta (6 at 2.85 to 2.87 and 6 at 3.24 to 3.26 Å)", "Ta1": "3 W (1 at 2.73 and 2 at 3.33 Å), 8 Ta at 2.79 to 3.36 Å and 3 Ti (2 at 2.85 and 1 at 3.24 Å)", "Ta2": "3 W (2 at 2.79 and 1 at 3.34 Å), 8 Ta at 2.82 to 3.20 Å and 3 Ti (1 at 2.87 and 2 at 3.26 Å)", "W": "12 Ta (6 at 2.73 to 2.79 and 6 at 3.33 to 3.34 Å) and 2 Ti at 2.83 Å"}, "lowest_mixture_of_other_formulas": [{"formula": "Ta3W", "space_group": "Immm", "share_of_atoms": 0.667, "formation_energy_eV_per_atom": -0.064, "structure_is_from": "Alexandria"}, {"formula": "Ta", "space_group": "P-42_1m", "share_of_atoms": 0.167, "formation_energy_eV_per_atom": -0.01, "lies_below_the_elements_reference": true, "structure_is_from": "the Materials Project"}, {"formula": "Ti", "share_of_atoms": 0.167}], "energy_above_that_mixture_meV_per_atom": 42}, "structure": {"cell": {"a": 9.79, "b": 4.619, "c": 5.661, "beta": 125.08}, "sites": [["Ti", "2a", 0, 0, 0], ["Ta", "4i", 0.3231, 0, 0.6656], ["Ta", "4i", 0.3403, 0, 0.1798], ["W", "2c", 0, 0, 0.5]], "relaxed_in": "r²SCAN", "before_relaxation": {"source": "a calculated one from the Alexandria database", "space_group": "C2/m", "cell": {"a": 9.808, "b": 4.644, "c": 5.677, "beta": 124.93}, "sites": [["Ti", "2a", 0, 0, 0], ["Ta", "4i", 0.3241, 0, 0.6657], ["Ta", "4i", 0.3399, 0, 0.179], ["W", "2c", 0, 0, 0.5]]}}, "notes_on_the_results": {"notes": ["No lower state came from starting with parallel or opposed spins."]}, "run_times": {"relaxation_and_ground_state": ["The learned potential PET-MAD, first guess at the structure, which DFT may not use (6 atoms): 13 s on 4 vCPUs (Intel Xeon).", "r²SCAN single point, 15 runs (6 atoms): from 8 s (384 k-points, light settings) to 32 s (384 k-points, spin-polarised, light settings) on 4 vCPUs (AMD EPYC), summing to 4.9 min.", "r²SCAN single point, 5 runs (12 atoms, 192 k-points, spin-polarised, light settings): 10 to 17 s each on 16 vCPUs (AMD EPYC), summing to 72 s.", "r²SCAN relaxation, 2 runs (6 atoms): 11 s (384 k-points, 6 steps) and 14 s (864 k-points, 4 steps) on 16 vCPUs (AMD EPYC).", "r²SCAN single point with band energies (6 atoms, 480 k-points, bands at 514 k-points): 10 s on 16 vCPUs (AMD EPYC).", "r²SCAN single point with density of states (6 atoms, 196 k-points, 1,568-point k-mesh for the density of states): 8 s on 16 vCPUs (AMD EPYC).", "r²SCAN+SOC single point with density of states (6 atoms, 196 k-points, 1,568-point k-mesh for the density of states): 27 s on 16 vCPUs (AMD EPYC).", "Together these used 58 vCPU-minutes."]}}